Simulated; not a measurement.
{"material": "amorphous SiO₂/largely crystalline HfO₂ with an oxide layer of 50% Ga and 50% Tc", "family": "dipole layers between amorphous silica and largely crystalline hafnia", "design": {"dopant": "Ga", "codopant": "Tc", "share": 50}, "added_cations_1e14_per_cm2": {"Ga": 3.63, "Tc": 3.63}, "method": "Learned potentials made this structure. NEP89 quenched the two films, and PET-MAD relaxed them, and then, with every mass set to 25 u, melted the middle of the stack at 5000 K, held it at 3200 K for 4.5 ps, cooled it to 1400 K in 9 ps and then to 100 K, and relaxed it. r²SCAN at 500 eV (PAW, Γ point, dipole correction) then relaxed it for up to 12 steps, towards 0.12 eV/Å. Atoms tagged 0 stayed where the potentials put them, and those tagged 2 moved as one body. The undoped stacks' and crystalline oxides' values were calculated beforehand in the DFT code, with the same PAW files. A threshold shift is the vacuum step of a blank, which is the same stack with a layer of HfO₂, less this stack's. In trials with Tc alone, no chain of bonds joined the silica to the hafnia in 8 of 11 cells. The shift of such a cell is that of two separate faces with the oxide between them, and not of a bonded gate stack.", "check_against_measurements": "This method missed its check: for six elements, differences between mean shifts were 0.32 V off, where 0.25 was allowed and predicting no change gives 0.44. That supports a large change's direction, and not its size. The other quantities are unchecked. No measured shift was compared for Ga. No measured shift was compared for Tc.", "limits": "There is no silicon channel, gate metal or fixed charge, and the layer was put at the interface by hand. The potentials have no explicit long-range electrostatics. PET-MAD's energies favour large dipoles more than r²SCAN's do, so it probably exaggerates differences between layers. The slab's free faces can set its gap. The melt's height is fixed by an assumed volume for each oxide, which the added thickness mostly repeats.", "note": "This is one small glass. Its step scatters from glass to glass by 0.6 to 1.2 V, depending on the layer, so only the mean of many is a prediction. A state's shares are as the DFT code divides it among the atoms, and another division would give other shares.", "zero_of_the_shifts": "The blank only adds HfO₂ to HfO₂, which should shift nothing, yet its vacuum step lies 0.26 ± 0.05 V from that of the stack with no layer, for an unknown cause. So the zero of these shifts is unsure by about that much, and those from the blank were mostly more negative than the measured ones. This layer's mean shift is negative from the blank and positive from the stack with no layer, so the calculation doesn't show which way it moves a threshold.", "threshold_shift_of_all_cells_V": {"mean": -0.066, "standard_error": 0.079, "cells": 108, "mean_from_the_stack_with_no_layer": 0.228}, "left_out_of_the_mean_because": "the gap was under 0.2 eV", "r2SCAN": {"vacuum_step_hafnia_less_silica_eV": -3.159, "slab_gap_eV": 0.033, "highest_filled_state_shares": {"Si": 0.03, "O": 0.96, "Hf": 0.0, "Ga": 0.01, "Tc": 0.0}, "lowest_empty_state_shares": {"Si": 0.0, "O": 0.46, "Hf": 0.03, "Ga": 0.0, "Tc": 0.5}, "threshold_shift_V": 1.017, "largest_force_left_eV_per_angstrom": 0.119, "dopants": {"Ga": {"effective_coordination_number": 3.95, "oxygen_bond_angstrom": 1.847, "share_of_its_oxygens_on_Si": 0.43, "share_of_its_oxygens_on_Hf": 0.43}, "Tc": {"effective_coordination_number": 3.95, "oxygen_bond_angstrom": 1.736, "share_of_its_oxygens_on_Si": 0.06, "share_of_its_oxygens_on_Hf": 0.38}}, "Si_O_Si_bridges": 41, "oxygens_on_one_Si": 14, "O_O_bonds": 0}, "structure_from_the_learned_potentials": {"cell_angstrom": [10.5, 10.5, 31.0], "elements": "Si Si O O O Si O Si Si O O Si O O Si O O O O O O Si O O Si Si Si Si O O O Si O O O O Si O Si O O O O O Si O O O Si O O Si O Si O O Si O O O Si O Si O O O O O Si O Si O Hf O Hf O O O O O O O O O Hf Hf Hf Hf O O O O O O O Hf Hf Hf O O O O O Hf Hf O O O O Hf O Hf O O O Hf O Hf Hf O Hf O O Hf O O O O Hf Hf Hf O Hf O O O O O Hf O Hf O O O Ga O O O O Ga O Ga O Tc O Tc O O O O O O O O O Tc O O O Tc Ga O", "tags": "1101001110111000010010110100001001100010000000110111110001011111001110111111111111212121212221121122212222212222121221221212122121211121211112221111111111111111111111111111", "positions_angstrom": [[1.112, 6.522, 14.281], [5.791, 7.548, 9.797], [6.332, 1.3, 5.436], [5.968, 1.634, 12.068], [5.314, 8.679, 8.644], [4.929, 1.329, 6.29], [3.505, 1.039, 12.532], [8.204, 4.197, 10.84], [0.261, 10.019, 11.748], [9.841, 3.925, 7.163], [6.832, 4.81, 11.586], [0.007, 9.175, 17.361], [0.977, 3.181, 11.77], [1.359, 10.039, 5.683], [8.41, 9.022, 7.63], [3.289, 8.158, 5.863], [5.456, 6.79, 6.659], [9.462, 5.147, 11.095], [3.045, 9.826, 7.876], [9.927, 9.384, 7.201], [4.508, 6.643, 10.258], [8.284, 3.799, 7.625], [2.367, 1.497, 10.224], [7.53, 8.223, 15.379], [10.483, 0.13, 6.328], [0.622, 9.484, 14.641], [7.74, 1.018, 6.21], [6.879, 6.454, 7.354], [4.402, 2.863, 6.37], [0.426, 1.409, 7.198], [10.448, 0.869, 10.9], [3.821, 6.833, 6.642], [3.861, 0.31, 5.6], [7.936, 1.277, 13.731], [6.747, 3.908, 14.115], [8.003, 7.577, 7.025], [0.567, 2.962, 7.589], [3.082, 6.84, 8.12], [0.918, 2.156, 10.562], [7.867, 2.301, 7.197], [8.279, 9.181, 9.222], [9.19, 0.723, 5.457], [6.716, 6.516, 8.973], [3.444, 5.372, 6.016], [4.472, 10.071, 8.649], [1.948, 3.514, 7.015], [1.08, 7.996, 17.018], [4.234, 10.291, 10.243], [2.856, 9.693, 6.245], [1.173, 5.8, 12.916], [8.328, 2.693, 11.485], [3.375, 5.811, 9.354], [6.772, 8.169, 10.978], [7.569, 1.441, 12.151], [8.104, 3.951, 9.217], [0.556, 2.949, 9.207], [3.469, 4.04, 6.965], [1.858, 9.703, 11.454], [7.447, 10.14, 6.992], [10.289, 9.995, 15.958], [4.698, 2.042, 12.964], [4.57, 3.646, 12.658], [5.894, 4.617, 12.909], [9.649, 8.857, 11.39], [3.98, 4.497, 8.47], [5.157, 0.792, 7.823], [2.083, 5.468, 10.193], [7.78, 0.068, 11.376], [3.004, 0.342, 11.14], [7.414, 4.981, 6.929], [8.121, 9.124, 10.804], [0.286, 7.902, 14.314], [7.748, 6.485, 21.503], [0.602, 7.883, 19.993], [7.775, 1.388, 21.292], [6.484, 5.053, 18.582], [4.143, 9.881, 20.332], [4.415, 6.574, 16.691], [9.073, 8.725, 17.946], [2.196, 9.573, 15.009], [4.044, 4.943, 19.794], [9.406, 5.494, 21.106], [2.447, 9.591, 25.555], [4.391, 2.292, 19.917], [2.445, 2.907, 24.03], [7.025, 2.272, 15.127], [5.944, 8.156, 24.035], [9.297, 9.138, 19.927], [4.195, 6.753, 23.549], [3.03, 3.462, 17.862], [9.447, 9.587, 25.56], [7.695, 9.275, 23.743], [2.444, 1.531, 25.502], [9.396, 7.984, 21.935], [6.083, 2.738, 21.921], [4.197, 0.242, 25.127], [2.232, 9.204, 19.8], [2.93, 8.341, 16.358], [2.446, 6.781, 25.505], [0.696, 9.274, 23.74], [0.698, 6.754, 23.549], [7.656, 7.786, 20.046], [0.695, 4.024, 23.737], [5.945, 2.908, 24.03], [7.696, 0.24, 25.128], [2.443, 4.34, 25.556], [7.694, 6.755, 23.549], [2.504, 2.569, 22.004], [4.194, 1.504, 23.546], [7.696, 5.491, 25.129], [0.698, 1.503, 23.544], [9.446, 2.907, 24.029], [9.385, 2.677, 21.945], [5.947, 4.336, 25.559], [7.002, 0.287, 16.366], [4.195, 5.491, 25.131], [7.697, 1.503, 23.545], [6.012, 9.166, 20.337], [0.696, 5.49, 25.128], [9.446, 6.778, 25.503], [0.662, 1.775, 21.44], [4.196, 4.025, 23.742], [2.577, 7.855, 21.734], [9.446, 8.157, 24.034], [6.241, 8.394, 17.922], [4.199, 9.277, 23.738], [9.446, 1.527, 25.498], [0.608, 2.867, 16.459], [2.447, 8.157, 24.033], [4.038, 1.115, 21.424], [0.696, 0.242, 25.126], [5.847, 7.91, 21.95], [4.152, 6.493, 21.383], [6.025, 0.241, 21.676], [5.945, 9.585, 25.564], [7.604, 10.371, 19.821], [9.446, 4.338, 25.557], [9.352, 4.872, 17.546], [5.727, 3.719, 20.218], [2.627, 6.793, 14.874], [0.512, 6.595, 21.464], [5.947, 1.525, 25.497], [7.696, 4.025, 23.74], [5.943, 6.776, 25.505], [4.172, 5.783, 14.978], [7.521, 2.842, 19.685], [5.997, 5.386, 21.423], [9.682, 0.335, 21.082], [0.172, 10.323, 13.348], [7.883, 3.863, 18.158], [5.285, 5.966, 13.602], [0.768, 4.946, 11.368], [3.203, 9.149, 18.092], [3.87, 2.774, 16.47], [2.014, 0.31, 20.991], [6.518, 9.142, 16.332], [4.737, 7.39, 19.694], [3.134, 1.29, 16.329], [5.044, 1.853, 14.575], [3.496, 4.031, 15.265], [0.56, 10.016, 18.698], [1.102, 3.112, 19.845], [9.333, 3.698, 14.561], [4.966, 9.107, 15.589], [0.502, 5.495, 15.486], [10.032, 4.079, 16.042], [8.25, 2.904, 16.648], [1.533, 5.537, 18.482], [5.546, 2.748, 16.953], [2.269, 4.395, 19.427], [5.444, 6.546, 18.208], [2.124, 5.34, 21.122]]}, "structure_after_r2SCAN": {"cell_angstrom": [10.5, 10.5, 31.0], "elements": "Si Si O O O Si O Si Si O O Si O O Si O O O O O O Si O O Si Si Si Si O O O Si O O O O Si O Si O O O O O Si O O O Si O O Si O Si O O Si O O O Si O Si O O O O O Si O Si O Hf O Hf O O O O O O O O O Hf Hf Hf Hf O O O O O O O Hf Hf Hf O O O O O Hf Hf O O O O Hf O Hf O O O Hf O Hf Hf O Hf O O Hf O O O O Hf Hf Hf O Hf O O O O O Hf O Hf O O O Ga O O O O Ga O Ga O Tc O Tc O O O O O O O O O Tc O O O Tc Ga O", "tags": "1101001110111000010010110100001001100010000000110111110001011111001110111111111111212121212221121122212222212222121221221212122121211121211112221111111111111111111111111111", "positions_angstrom": [[1.148, 6.621, 14.214], [5.788, 7.546, 9.785], [6.332, 1.3, 5.436], [6.019, 1.603, 12.096], [5.314, 8.679, 8.644], [4.929, 1.329, 6.29], [3.534, 1.025, 12.526], [8.225, 4.154, 10.818], [0.288, 9.994, 11.622], [9.841, 3.925, 7.163], [6.853, 4.764, 11.531], [0.279, 9.406, 17.182], [0.953, 3.13, 11.763], [1.359, 10.039, 5.683], [8.41, 9.022, 7.63], [3.289, 8.158, 5.863], [5.456, 6.79, 6.659], [9.488, 5.091, 11.112], [3.045, 9.826, 7.876], [9.927, 9.384, 7.201], [4.516, 6.634, 10.261], [8.284, 3.799, 7.625], [2.401, 1.527, 10.245], [7.875, 8.454, 14.959], [10.483, 0.13, 6.328], [0.802, 9.625, 14.455], [7.74, 1.018, 6.21], [6.879, 6.454, 7.354], [4.402, 2.863, 6.37], [0.426, 1.409, 7.198], [10.459, 0.818, 10.751], [3.821, 6.833, 6.642], [3.861, 0.31, 5.6], [8.017, 1.298, 13.716], [6.79, 3.942, 14.072], [8.003, 7.577, 7.025], [0.567, 2.962, 7.589], [3.082, 6.84, 8.12], [0.92, 2.125, 10.522], [7.867, 2.301, 7.197], [8.279, 9.181, 9.222], [9.19, 0.723, 5.457], [6.716, 6.516, 8.973], [3.444, 5.372, 6.016], [4.472, 10.071, 8.649], [1.948, 3.514, 7.015], [1.378, 8.233, 16.928], [4.269, 10.31, 10.244], [2.856, 9.693, 6.245], [1.126, 5.772, 12.923], [8.361, 2.644, 11.441], [3.391, 5.808, 9.344], [6.784, 8.14, 10.979], [7.621, 1.405, 12.138], [8.104, 3.951, 9.217], [0.556, 2.949, 9.207], [3.469, 4.04, 6.965], [1.892, 9.684, 11.378], [7.447, 10.14, 6.992], [10.555, 10.203, 15.792], [4.728, 2.025, 12.944], [4.602, 3.626, 12.63], [5.924, 4.61, 12.843], [9.687, 8.806, 11.345], [3.98, 4.497, 8.47], [5.157, 0.792, 7.823], [2.109, 5.456, 10.211], [7.825, 0.0, 11.435], [3.033, 0.341, 11.125], [7.414, 4.981, 6.929], [8.138, 9.074, 10.794], [0.412, 8.047, 14.208], [8.0, 6.61, 21.341], [0.828, 8.08, 19.804], [7.981, 1.512, 21.131], [6.476, 5.049, 18.39], [4.347, 9.904, 20.193], [4.523, 6.669, 16.505], [9.36, 8.921, 17.764], [2.396, 9.678, 14.76], [4.036, 4.977, 20.073], [9.616, 5.663, 20.901], [2.683, 9.658, 25.415], [4.586, 2.302, 19.799], [2.68, 2.973, 23.889], [7.102, 2.316, 15.071], [6.18, 8.222, 23.895], [9.498, 9.273, 19.725], [4.431, 6.819, 23.409], [3.441, 3.561, 17.864], [9.682, 9.654, 25.42], [7.93, 9.341, 23.602], [2.68, 1.597, 25.362], [9.623, 8.094, 21.792], [6.294, 2.818, 21.782], [4.433, 0.308, 24.986], [2.463, 9.354, 19.44], [3.182, 8.486, 16.104], [2.681, 6.848, 25.364], [0.931, 9.341, 23.599], [0.934, 6.82, 23.408], [7.89, 7.941, 19.882], [0.931, 4.091, 23.596], [6.181, 2.974, 23.889], [7.932, 0.307, 24.988], [2.678, 4.406, 25.416], [7.929, 6.821, 23.408], [2.711, 2.632, 21.824], [4.43, 1.57, 23.405], [7.931, 5.557, 24.988], [0.933, 1.569, 23.404], [9.681, 2.973, 23.889], [9.632, 2.742, 21.778], [6.182, 4.402, 25.418], [7.158, 0.323, 16.251], [4.43, 5.557, 24.99], [7.932, 1.569, 23.405], [6.25, 9.307, 20.142], [0.932, 5.557, 24.987], [9.681, 6.844, 25.362], [0.878, 1.759, 21.3], [4.431, 4.092, 23.601], [2.76, 7.658, 21.554], [9.681, 8.223, 23.893], [6.626, 8.276, 17.514], [4.434, 9.344, 23.598], [9.681, 1.593, 25.358], [0.77, 3.129, 16.419], [2.682, 8.224, 23.892], [4.23, 1.135, 21.301], [0.932, 0.308, 24.985], [6.102, 8.03, 21.785], [4.558, 6.69, 21.255], [6.248, 0.308, 21.521], [6.18, 9.651, 25.423], [7.805, 10.529, 19.611], [9.682, 4.404, 25.416], [9.395, 5.027, 17.495], [5.845, 3.797, 20.108], [2.693, 6.862, 14.752], [0.707, 6.824, 21.31], [6.182, 1.592, 25.356], [7.932, 4.092, 23.599], [6.178, 6.843, 25.364], [4.208, 5.819, 14.84], [7.66, 2.954, 19.56], [6.289, 5.484, 21.247], [9.866, 0.39, 20.954], [0.235, 10.425, 13.195], [7.981, 3.962, 18.029], [5.329, 5.986, 13.48], [0.799, 4.912, 11.351], [3.582, 9.334, 17.82], [4.041, 2.795, 16.395], [2.237, 0.297, 20.882], [6.786, 9.171, 15.989], [5.037, 7.469, 19.474], [3.152, 1.392, 16.322], [5.08, 1.875, 14.565], [3.602, 4.067, 15.241], [0.841, 10.274, 18.5], [1.348, 2.854, 19.474], [9.536, 3.812, 14.451], [5.226, 9.093, 15.263], [0.497, 5.743, 15.498], [10.11, 4.243, 15.968], [8.39, 3.031, 16.508], [1.744, 5.394, 18.346], [5.719, 2.649, 16.865], [2.338, 4.31, 19.453], [5.647, 6.642, 17.941], [1.69, 5.028, 20.926]]}, "run_times": ["melt and quench of 2 cells with the learned potential PET-MAD, 64 runs (172 atoms): 3,094 to 6,171 s each on 4 vCPUs (AMD EPYC, Intel Xeon).", "r²SCAN relaxation, 128 runs (172 atoms): 133 to 1,219 s each on 16 vCPUs (AMD EPYC, Intel Xeon).", "HSE06 single point, 4 runs (172 atoms): 680 to 1,584 s each on 16 vCPUs (AMD EPYC, Intel Xeon)."]}